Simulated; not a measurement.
{"formula": "BiMg2GaO6", "space_group": "R3", "property": "Seebeck coefficient against doping and temperature", "of": {"carriers": "holes"}, "method": {"name": "Boltzmann equation at a constant relaxation time, on HSE06's bands with spin–orbit coupling, as our own script fitted them to its levels and r²SCAN's", "program": "The DFT code and BoltzTraP2 26.3.1", "known_error": "In our only tests with gaps over 1 eV in r²SCAN, on three oxides and TiCoSb, whose gaps reach 2.2 eV, it fell short of all 14 measured coefficients, typically by a third."}, "notes": ["BoltzTraP2 interpolated the bands from 182 k-points that symmetry leaves distinct, and misses further points near the edges by about 3 meV.", "Each mass is that of one parabolic band with as many holes and the same conductivity or Seebeck coefficient.", "The values without an axis are for grains of all orientations side by side.", "While one sign of carrier conducts, the coefficient depends on how the relaxation time changes with energy, and not on its length. The second set of values has scattering in proportion to the density of states, which in doped crystals missed measurements by more, nearly always falling short, and sometimes had the wrong sign.", "Doping only moves the Fermi level in the static crystal's bands, which is crude at 10²¹ per cm³. Phonon drag and polarons are left out, and whether the crystal can be so doped or so heated isn't calculated.", "The remaining notes are on the crystal's structure and ground state.", "The gap in r²SCAN is typically 20 to 30% too narrow, by our tests."], "caution": "Some of these results are doubtful; see the notes after them.", "values": {"net_doping_per_cm3": [1e+18, 1e+19, 1e+20, 1e+21], "seebeck_coefficient_microvolt_per_K": {"300 K": [742, 544, 348, 168], "600 K": [838, 640, 442, 248], "900 K": [884, 686, 488, 291]}, "seebeck_coefficient_with_scattering_by_density_of_states_microvolt_per_K": {"300 K": [655, 457, 264, 101], "600 K": [770, 572, 375, 186], "900 K": [831, 633, 435, 241]}, "seebeck_coefficient_by_axis_microvolt_per_K": {"a": {"300 K": [728, 530, 334, 154], "600 K": [830, 632, 434, 242], "900 K": [882, 684, 486, 290]}, "c": {"300 K": [766, 567, 371, 186], "600 K": [849, 650, 452, 257], "900 K": [886, 688, 490, 292]}}, "conductivity_over_relaxation_time_1e18_per_ohm_m_s": {"300 K": [0.0099, 0.098, 0.97, 8.3], "600 K": [0.0065, 0.065, 0.65, 6.1], "900 K": [0.005, 0.05, 0.49, 4.8]}, "conductivity_over_relaxation_time_by_axis_1e18_per_ohm_m_s": {"a": {"300 K": [0.0092, 0.092, 0.9, 7.3], "600 K": [0.0056, 0.056, 0.55, 5.1], "900 K": [0.0041, 0.041, 0.41, 3.9]}, "c": {"300 K": [0.011, 0.11, 1.1, 10], "600 K": [0.0085, 0.085, 0.84, 8.1], "900 K": [0.0066, 0.066, 0.66, 6.4]}}, "fermi_level_below_the_valence_band_top_eV": {"300 K": [-0.16, -0.1, -0.04, 0.03], "600 K": [-0.39, -0.27, -0.15, -0.02], "900 K": [-0.64, -0.46, -0.28, -0.1]}, "conductivity_mass_in_electron_masses": {"300 K": [2.9, 2.9, 2.9, 3.4], "600 K": [4.3, 4.3, 4.3, 4.6], "900 K": [5.7, 5.7, 5.7, 5.9]}, "seebeck_mass_in_electron_masses": {"300 K": [6.8, 6.9, 6.9, 7.2], "600 K": [7.2, 7.2, 7.2, 7.2], "900 K": [6.8, 6.9, 6.9, 6.8]}, "highest_power_factor_over_relaxation_time_1e10_W_per_m_K2_s": {"300 K": 23, "600 K": 38, "900 K": 40}, "doping_at_that_power_factor_per_cm3": {"300 K": 1e+21, "600 K": 1e+21, "900 K": 1e+21}, "seebeck_coefficient_at_that_power_factor_microvolt_per_K": {"300 K": 168, "600 K": 248, "900 K": 291}, "gap_of_these_bands_eV": 2.72}, "structure": {"cell": {"a": 5.212, "c": 13.942}, "sites": [["Bi", "3a", 0, 0, 0], ["Mg", "3a", 0, 0, 0.2085], ["Mg", "3a", 0, 0, 0.7103], ["Ga", "3a", 0, 0, 0.4981], ["O", "9b", 0.0134, 0.6989, 0.1052], ["O", "9b", 0.0416, 0.3741, 0.2682]], "relaxed_in": "r²SCAN", "starting_structure": "a calculated one from the Alexandria database"}, "ground_state": {"method": "r²SCAN", "program": "dft", "energy_above_hull_meV_per_atom": 36, "magnetic_order": "none"}, "notes_on_the_results": {"notes": ["The bands are r²SCAN's, corrected by a fit to HSE06's own levels at 44 k-points. Near the edges the fit misses a point that is left out of it by about 7 meV, on average.", "The bands have a gap of 2.72 eV, against a gap of 1.86 eV in r²SCAN with spin–orbit coupling.", "Within 0.3 eV of their top, the valence bands have maxima at a point near k = (0.33, −0.18, 0.01) (6 valleys, in one spin–orbit branch), at a point near k = (0.32, −0.17, 0.02) (6 valleys, in one spin–orbit branch, 0.02 eV lower), at Γ (one valley, in one spin–orbit branch, 0.11 eV lower), at a point near k = (0, 0.11, 0.07) (one valley, in one spin–orbit branch, 0.22 eV lower) and further off at other points. Here k is in the reciprocal axes of the conventional cell. Valleys with a barrier of under 15 meV between them count as one. Where the coupling parts the spins, a valley that is named for a point may lie beside it.", "The highest power factor is sought among the dopings of 10¹⁷ to 10²¹ per cm³ that give the coefficient the carriers' own sign, and leave the Fermi level within 0.5 eV of the gap. At 300, 600 and 900 K it is still rising at one of those limits."]}, "run_times": {"this_property": ["r²SCAN+SOC single point with band energies, 6 runs (10 atoms, 98 k-points): from 7 s (bands at 10 k-points) to 25 s (bands at 140 k-points) on 16 vCPUs (Intel Xeon), summing to 70 s.", "Gaussian-process model of a hybrid's correction to the bands, 3 runs: 2 to 3 s each on 4 vCPUs (AMD EPYC), summing to 7 s.", "HSE06+SOC single point with band energies, 2 runs (10 atoms, 50 k-points, light settings): 2.7 min (bands at 19 k-points) and 3.6 min (bands at 15 k-points) on 16 vCPUs (Intel Xeon).", "BoltzTraP2, band interpolation and Boltzmann transport (10 atoms, 20 bands, 182 irreducible k-points): 11 s on 4 vCPUs (AMD EPYC).", "BoltzTraP2, band interpolation and search for valleys (10 atoms, 20 bands, 182 irreducible k-points): 5 s on 4 vCPUs (AMD EPYC).", "Together these used 2.0 vCPU-hours."]}}